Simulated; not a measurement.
{"material": "amorphous Si₄₃N₂₇H₂₁C₉ at 2.401 g/cm³", "nominal_atomic_percent": {"C": 9.0, "H": 21.0, "N": 27.0, "Si": 43.0}, "how_its_cells_were_made": "Learned potentials (NEPs) cooled 6 melts of about 117 atoms (starting temperature 3700 to 4000 K) at 8 to 8.8 K/ps, at the stated density. Of several coolings of each, the amorphous one of lowest energy was annealed by the learned potential PET-MAD. The amorphous ones were 3 from NEP89 and 3 from the NEP fitted to PBEsol. VASP, in r²SCAN+rVV10 without spin, then relaxed each glass's atoms at 0 K. Springs hindered gas molecules from forming while it was hot. The density is an input. So fast a quench leaves far more dangling bonds than a real film has, and the composition may really crystallise or unmix.", "cell": "Number 2 of 6. One cell's values scatter about the glass's.", "atoms_in_the_cell": {"C": 11, "H": 24, "N": 32, "Si": 50}, "structure": {"method": "A learned potential's quench, last relaxed in r²SCAN+rVV10 by our DFT code.", "cubic_cell_side_angstrom": 11.158, "positions_angstrom": {"C": [[2.26, 7.63, 7.95], [7.84, 2.41, 9.89], [2.76, 10.29, 9.67], [4.9, 10.25, 1.71], [2.98, 0.7, 9.63], [9.52, 0.49, 8.24], [7.94, 8.08, 9.36], [0.6, 1.12, 5.21], [5.57, 7.57, 0.13], [9.14, 8.71, 5.79], [9.87, 0.0, 9.64]], "H": [[9.85, 9.2, 5.1], [9.71, 8.26, 6.6], [5.45, 3.6, 2.33], [7.32, 7.51, 8.65], [0.05, 0.16, 5.26], [10.39, 2.26, 10.41], [11.03, 7.38, 1.7], [9.2, 5.76, 6.9], [2.98, 2.32, 1.09], [4.57, 1.65, 2.97], [3.67, 8.62, 5.34], [4.8, 4.11, 6.77], [6.99, 9.9, 7.54], [3.7, 4.81, 0.7], [10.06, 11.06, 7.48], [3.98, 10.79, 1.94], [3.6, 9.83, 10.2], [9.48, 10.16, 9.84], [3.42, 0.97, 10.6], [8.45, 0.43, 8.04], [8.46, 8.85, 8.78], [2.24, 3.92, 9.1], [5.14, 5.76, 2.0], [8.47, 9.47, 6.2]], "N": [[2.96, 7.89, 2.01], [1.05, 0.83, 2.16], [3.56, 5.43, 11.06], [2.55, 10.58, 6.69], [5.12, 10.72, 4.83], [9.34, 2.54, 6.36], [4.94, 2.92, 9.07], [8.51, 5.35, 10.37], [7.41, 10.04, 0.62], [5.05, 5.92, 8.71], [0.18, 11.12, 9.76], [9.26, 2.23, 3.7], [7.21, 4.06, 7.76], [7.59, 10.96, 3.2], [0.06, 4.01, 5.05], [2.45, 10.32, 3.89], [9.1, 1.15, 1.21], [5.17, 0.58, 7.42], [10.06, 9.73, 1.41], [2.98, 2.17, 7.14], [0.56, 8.38, 10.51], [6.08, 4.48, 10.88], [5.89, 1.64, 0.58], [4.59, 8.91, 7.88], [5.87, 10.32, 9.91], [7.89, 3.58, 1.55], [9.94, 3.86, 8.58], [10.55, 6.61, 8.91], [1.21, 5.47, 1.16], [6.92, 1.82, 5.4], [0.71, 1.97, 8.08], [4.05, 6.57, 6.23]], "Si": [[1.17, 9.97, 10.58], [6.78, 8.92, 10.57], [0.34, 4.05, 1.85], [0.97, 7.22, 9.28], [1.48, 2.17, 1.05], [10.87, 5.19, 3.82], [9.22, 6.89, 10.06], [4.1, 1.59, 8.34], [5.95, 11.07, 0.37], [5.37, 1.07, 5.7], [7.73, 3.26, 6.21], [1.16, 1.39, 9.8], [2.28, 6.66, 6.2], [0.98, 4.79, 6.31], [5.98, 10.14, 3.38], [7.63, 1.49, 3.8], [10.39, 2.48, 5.01], [3.24, 4.58, 4.01], [8.6, 10.69, 1.68], [2.9, 9.42, 8.0], [9.12, 1.44, 10.65], [4.47, 8.44, 1.37], [9.35, 2.73, 1.99], [0.58, 10.38, 1.6], [1.87, 3.34, 7.76], [7.29, 5.23, 4.92], [8.81, 5.98, 3.14], [10.4, 8.14, 0.6], [1.93, 5.71, 10.81], [4.96, 5.99, 4.83], [7.54, 4.98, 0.61], [6.32, 6.66, 1.73], [6.13, 7.83, 3.74], [1.79, 8.96, 2.96], [1.84, 0.82, 3.75], [6.49, 2.59, 2.01], [6.15, 2.76, 10.37], [5.12, 5.87, 10.44], [3.5, 10.06, 5.22], [5.51, 4.29, 8.05], [3.79, 2.22, 4.14], [2.31, 6.18, 2.51], [4.22, 7.19, 7.81], [8.2, 7.4, 4.81], [1.05, 7.15, 4.25], [10.05, 2.27, 7.91], [1.74, 0.99, 6.73], [5.7, 10.24, 8.17], [8.34, 3.96, 9.2], [10.37, 5.33, 7.73]]}}, "density": {"method": "It's an input.", "g_per_cm3": 2.4}, "pressure": {"method": "The static pressure at that density, in r²SCAN+rVV10 by our DFT code.", "known_error": "It was within 1.5 GPa of VASP's in 19 films. It depends on the quench, and isn't a prediction of a deposited film's stress.", "gpa": -3.3}, "thermal_conductivity": {"method": "Calculated by the harmonic theory of Allen and Feldman, in r²SCAN+rVV10 without spin, by our plane-wave PAW DFT code. That relaxed the cell's atoms again at its volume, to 0.003 eV/Å, and found its force constants by perturbation theory, at 500 eV and the k-point (¼, ¼, ¼). They were interpolated to 4×4×4 wavevectors, with the long-ranged forces of the Born charges. A mode's diffusivity sums its couplings to the others by the heat flux, and we gave that sum's delta function a Gaussian's standard deviation of 1.6 meV, which is four spacings of the lower half of the modes. The modes have Bose–Einstein statistics, and the structure is frozen at every temperature. Anharmonicity, the long free paths of sound waves, any electrons' heat and a film's interfaces are left out.", "known_error": "It failed its check, and can read far too low. For 17 films of silicon nitride, silicon and carbon at room temperature, it gave a median 0.7 of the measured value, and 0.4 to 1.0 for eight in ten. It told them apart no better than one constant does. Hydrogenated silicon came out at a third of the measured value, and a bulk diamond-like carbon at under a tenth. Three carbon films read 0.8 to 1.5 at room temperature, and 0.4 to 0.9 at 100 K.", "cautions": ["Some of these results are doubtful; see the notes after them."], "at_300_k_w_per_m_k": 0.885, "along_x_y_and_z_at_300_k_w_per_m_k": [0.837, 0.964, 0.856], "by_temperature_w_per_m_k": {"100 K": 0.398, "150 K": 0.589, "200 K": 0.723, "250 K": 0.817, "300 K": 0.885, "400 K": 0.973, "500 K": 1.02, "600 K": 1.06}, "notes_on_the_results": {"cautions": ["In this cell, halving or doubling the Gaussian changes the value at 100 K by 13%."]}}, "dielectric_response": {"method": "Perturbation theory in r²SCAN+rVV10 by our DFT code, on a shifted 2×2×2 mesh, with the ions' part from the harmonic modes at Γ. One soft mode can dominate that part in a cell.", "known_error": "These weren't checked against measurements, and defect levels in a quenched cell's gap can inflate them. In 16 cells the electronic constant was a median 7% above that of a method in VASP, and the static one 11%.", "electronic_dielectric_constant": 6.97, "static_dielectric_constant": 11.6, "mean_born_charges_e": {"C": -1.53, "H": -0.25, "N": -2.79, "Si": 2.25}}, "run_times": ["r²SCAN+rVV10 relaxation, perturbation theory with a field and Allen–Feldman sums in our DFT code (117 atoms): 893 s on 16 vCPUs (AMD EPYC)."]}